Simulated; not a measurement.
{"property": "migration barrier, by several methods", "host": "SiC", "host_structure": "4H", "defect": "interstitial O", "charge": 0, "unpaired_electrons": 0, "definition": "The highest point of the lowest path that was found on which the guest can travel without end in at least one direction, counted from the defect's lowest form (a form is a relaxed local minimum), at a fixed charge and spin. As for diffusion in equilibrium, the path needn't pass through that form, though a guest that starts there has to get out of it first. The guest may take a host atom's site while that atom stays beside it (within 3.3 Å for the lowest form, unless the path has a lower one, and about 4.7 Å on the way, or 0.3 Å more in the larger cell). It leaves out the energy to form the defect, and any trapping at others. That path is r²SCAN's, for travel within the (0 0 1) plane. A rough first look in r²SCAN tried the charges +2, 0 and −2. This one was taken as the lowest of those over part of the gap. It needn't be the stable one at a given Fermi level.", "in_every_method": "The structures are r²SCAN's, in fixed supercells on the host's r²SCAN lattice, and the other methods' values are at those. A method shares the doubts of those that it builds on. There is no zero-point, thermal or spin–orbit term, and the two functionals have no added dispersion term. The values are for supercells with no spin polarisation, and a state with opposite moments on two parts of the defect can be lower.", "check_against_measurements": "Only the two functionals were set against measurements of anything like this defect. The search can miss a lower form or path, which no later method would mend, and a measured barrier can include trapping or be along a harder direction.", "methods": [{"method": "r²SCAN", "program": "dft", "how": "Plane-wave PAW DFT, on the host's r²SCAN lattice, with the supercell fixed and all atoms free. Forms were relaxed from many starts and joined by climbing-image elastic bands, in r²SCAN at 420 eV, in 96 sites with one mean-value k-point. The search then went on from its low forms and hops in 400 sites with one mean-value k-point. In all it took 130 relaxations and 100 bands in r²SCAN. r²SCAN's barrier is from single points on the deciding structures, at 520 eV with 2×2×2 k-points. Those runs were made earlier, and aren't among the times below.", "known_error": "It missed 10 loosely measured barriers of interstitials, most in nitrides, by 0.43 eV on average (at worst 1.15 too low).", "barrier_eV": 2.87}, {"method": "HSE06", "program": "dft", "how": "r²SCAN's value, plus the change from r²SCAN to HSE06 in self-consistent single points, in 96 sites at 520 eV with one mean-value k-point.", "known_error": "With its own structures it did about as well as r²SCAN on those.", "barrier_eV": 3.16}, {"method": "RPA+ on r²SCAN's orbitals", "program": "dft", "how": "r²SCAN's value, plus the change from r²SCAN to exact exchange with random-phase correlation and a local short-range correction, evaluated once on r²SCAN's orbitals. That is for the whole cell of 96 sites at 500 eV, without the cores' correlation, at the one k-point (½, ½, 0).", "known_error": "It wasn't checked on this sort of defect, and was no nearer than r²SCAN to other guests' measured barriers. Another k-point moved its change by up to 0.24 eV in a test with a small gap, and by 0.03 or less in four others.", "barrier_eV": 2.88, "each_run_with_its_scf": ["11.6 minutes on 32 vCPUs, with 19 GiB", "11.1 minutes on 32 vCPUs, with 19 GiB"]}, {"method": "RPA+ on HSE06's orbitals", "program": "dft", "how": "HSE06's value, plus the change from HSE06 to exact exchange with random-phase correlation and a local short-range correction, evaluated once on HSE06's orbitals. That is for the whole cell of 96 sites at 500 eV, without the cores' correlation, at the one k-point (½, ½, 0).", "known_error": "It wasn't checked on this sort of defect, and was no nearer than r²SCAN to other guests' measured barriers. Other k-points moved its change by up to 0.05 eV in five hops in Si and Ge.", "doubts": ["Some of these results are doubtful; see the notes after them."], "barrier_eV": 2.91, "each_run_with_its_scf": ["11.3 minutes on 32 vCPUs, with 24 GiB", "11.6 minutes on 32 vCPUs, with 24 GiB"], "notes_on_the_results": {"doubts": ["The program warned of gap_may_close, as given below."]}}, {"method": "CCSD(T) embedded in RPA+", "program": "dft", "how": "The value in RPA+ on HSE06's orbitals, plus the change when coupled cluster with singles, doubles and perturbative triples replaces it for 62 electrons on and around 1 O, 7 C and 6 Si, in the same cell and at the same k-point. It keeps about 8 to 11 virtual natural orbitals for each occupied one, with an MP2 correction for more. The rest of the crystal stays in RPA+.", "known_error": "It wasn't checked on this sort of defect, and was no nearer than r²SCAN to other guests' measured barriers. A larger region or more virtual orbitals moved it by up to 0.03 eV in five simple closed-shell hops.", "doubts": ["Some of these results are doubtful; see the notes after them."], "barrier_eV": 2.91, "each_run_with_its_scf_and_rpa": ["35.2 minutes on 32 vCPUs, with 38 GiB", "40.2 minutes on 32 vCPUs, with 38 GiB"], "notes_on_the_results": {"doubts": ["The program warned of gap_may_close, as given below."]}}], "warnings_in_those_runs": {"gap_may_close": "In an SCF for embedding: The band gap may be spurious or overestimated because this calculation uses exact exchange with too few k-points.", "correlation_precision": "With these settings, the correlated method runs partly below double precision."}, "structures": {"about": "r²SCAN's places in the smaller cell, in Å, of the atoms near the change, at the minimum and then at the saddle, where like atoms are paired by nearness. The saddle needn't lie beside the minimum, so the arrows needn't show a single hop, and an atom's periodic image may be nearer to the guest than the place that is shown. A star marks CCSD(T)'s region.", "unit_cell_ang": [[3.078, 0.0, 0.0], [-1.539, 2.665, 0.0], [0.0, 0.0, 10.077]], "supercell_ang": [[0.0, 0.0, 10.077], [0.0, 10.661, 0.0], [-9.233, -5.33, 0.0]], "atoms": ["O* 0.00 0.00 0.00 → 1.05 0.49 0.77", "C* -0.54 0.30 1.27 → -0.80 0.39 0.72", "Si* 1.07 -0.62 1.52 → 1.06 -0.84 1.59", "Si* -0.44 0.24 -1.52 → -0.55 0.28 -1.12", "C* 2.58 0.26 0.80 → 2.91 0.39 0.72", "C* 1.14 -0.66 -1.92 → 1.06 -0.60 -1.70", "Si* -0.51 2.13 1.53 → -0.53 2.09 1.40", "Si* 2.58 2.04 1.41 → 2.64 2.09 1.40", "C* 1.03 2.93 0.80 → 1.06 2.98 0.80", "Si* 2.59 0.25 -1.12 → 2.66 0.28 -1.12", "Si* -2.10 -0.64 1.53 → -2.10 -0.64 1.45", "C* 1.06 -2.38 0.80 → 1.06 -2.45 0.80", "C* -0.49 2.07 -1.79 → -0.49 2.06 -1.74", "C* -2.04 -0.62 -1.79 → -2.05 -0.63 -1.76", "Si 1.06 -2.38 -1.12 → 1.06 -2.38 -1.10", "C 1.11 -0.64 3.40 → 1.06 -0.65 3.37", "Si 1.05 2.92 -1.10 → 1.06 2.94 -1.09", "C -2.03 -2.37 0.80 → -2.03 -2.40 0.80", "Si 1.07 1.16 3.95 → 1.06 1.17 3.93"]}, "run_times": ["r²SCAN single point, in the DFT code, 2 runs (97 atoms): 8 to 9 s each on 16 vCPUs (AMD EPYC).", "HSE06 single point, in the DFT code, 2 runs (97 atoms): 24 to 33 s each on 16 vCPUs (AMD EPYC).", "RPA+ single point on r²SCAN's orbitals, in the DFT code, 2 runs (97 atoms): 670 to 697 s each on 32 vCPUs (AMD EPYC).", "RPA+ single point on HSE06's orbitals, in the DFT code, 2 runs (97 atoms): 683 to 694 s each on 32 vCPUs (AMD EPYC).", "CCSD(T) within RPA+ single point on HSE06's orbitals, in the DFT code, 2 runs (97 atoms): 2,116 to 2,416 s each on 32 vCPUs (AMD EPYC)."]}